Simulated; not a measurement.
{"formula": "CaSe2", "space_group": "C2/c", "property": "effective masses", "method": {"name": "r²SCAN+rVV10 without spin–orbit coupling or phonons, as the bare bands' conductivity masses, averaged over each edge's carriers at 300 K", "program": "The DFT code and BoltzTraP2 26.3.1"}, "notes": ["A carrier's mass is the harmonic mean over directions.", "The distance to the next band is the least at one k-point, among the states within 0.1 eV of the edge.", "Coordinates of k are in the reciprocal axes of the conventional cell."], "caution": "Some of these results are doubtful; see the notes after them.", "structure": {"cell": {"a": 9.398, "b": 4.515, "c": 8.365, "beta": 120.62}, "sites": [["Ca", "4e", 0, 0.1252, 0.25], ["Se", "8f", 0.1555, 0.3816, 0.0343]], "relaxed_in": "r²SCAN+rVV10", "starting_structure": "a calculated one from the Alexandria database"}, "values": {"electron_mass_mₑ": 0.18, "electron_masses_by_direction_mₑ": {"along a": 0.073, "along b": 0.32, "normal to the ab plane": 14}, "electron_density_of_states_mass_mₑ": 2.5, "effective_density_of_conduction_states_at_300_K_per_cm3": 1e+20, "conduction_bottom_at": "zone-boundary point k = (1, 0, 0)", "distance_to_the_next_conduction_band_eV": 0.21, "hole_mass_mₑ": 0.96, "hole_masses_by_direction_mₑ": {"at 4° from a": 0.64, "along b": 1.1, "at 4° from the normal to the ab plane": 1.5}, "hole_density_of_states_mass_mₑ": 2.0, "effective_density_of_valence_states_at_300_K_per_cm3": 7e+19, "valence_top_at": "Γ", "distance_to_the_next_valence_band_eV": 0.32}, "ground_state": {"method": "r²SCAN+rVV10", "program": "dft", "energy_above_hull_meV_per_atom": 97, "magnetic_order": "none"}, "notes_on_the_results": {"notes": ["HSE06 puts the conduction bottom at zone-boundary point k = (0.5, 0.5, −0.5), so the electrons' masses may differ from these.", "The gap of these bands, 0.66 eV, is well under HSE06's with spin–orbit coupling, 1.17, so a light band's mass is probably too light.", "The remaining notes are on the crystal's structure and ground state.", "At its size, the gap in r²SCAN+rVV10 is typically 20 to 40% too narrow, by our tests, and can be under half the real one."], "on_the_method": {"known_error": "These bands' gap is far from HSE06's, which our tests don't cover, and a light band's mass can then be off by a factor of two or more."}}, "run_times": {"this_property": ["r²SCAN+rVV10 single point with band energies (6 atoms, 192 k-points, bands at 95 k-points): 14 s on 4 vCPUs (AMD EPYC).", "r²SCAN+rVV10 single point with band energies, 4 runs (6 atoms, 192 k-points): from 6 s (bands at 298 k-points) to 10 s (bands at 320 k-points) on 16 vCPUs (AMD EPYC), summing to 32 s.", "BoltzTraP2, band interpolation and Boltzmann transport (6 atoms, 4 bands, 623 irreducible k-points): 6 s on 4 vCPUs (AMD EPYC).", "Together these used 9.9 vCPU-minutes."]}}